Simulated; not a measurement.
{"formula": "Li2MnCrO4", "space_group": "C2/c", "property": "refractive index and optical absorption", "method": {"name": "r²SCAN+U by independent particles, moved to HSE06's gap, without excitons, local fields, phonons or spin–orbit coupling", "program": "dft", "known_error": "We have no test on magnets, and in our tests on 54 other crystals with direct gaps over 1.2 eV, it missed the refractive index measured below the gap by 3% on average."}, "notes": ["In a magnet one shift for all transitions is crude, and those within an ion's own shell, which colour many such crystals, are missing.", "The onsets share the error of HSE06's gap. In our tests on 44 magnetic insulators of 3d metals, HSE06 missed the measured gap, mostly an edge of absorption, by 0.7 eV on average, and was usually too wide.", "Coordinates of k are in the reciprocal axes of the conventional cell.", "The remaining notes are on the crystal's structure and ground state.", "In our tests on oxides, the gap in r²SCAN with a U missed measured ones by 0.5 eV on average, and was about as often too wide as too narrow.", "r²SCAN+U can choose the wrong magnetic order, or give one to a crystal that really has none."], "structure": {"cell": {"a": 8.075, "b": 8.17, "c": 5.869, "beta": 132.33}, "sites": [["Li", "4a", 0, 0, 0], ["Li", "4c", 0.25, 0.25, 0], ["Mn", "4d", 0.25, 0.25, 0.5], ["Cr", "4b", 0, 0.5, 0], ["O", "8f", 0.0197, 0.2567, 0.5135], ["O", "8f", 0.2292, 0.4897, 0.4643]], "relaxed_in": "r²SCAN+U (U = 1.7 eV on Mn and 1 eV on Cr)", "starting_structure": "a calculated one from the Materials Project"}, "values": {"refractive_index_at_long_wavelengths": 2.05, "electronic_permittivity": 4.21, "refractive_index_at_589_nm": 2.11, "refractive_index_at_589_nm_by_polarisation": {"perpendicular to the ab plane": 2.01, "along b": 2.14, "along a": 2.18}, "birefringence_at_long_wavelengths": 0.152, "birefringence_at_589_nm": 0.169, "abbe_number": 22, "onset_of_direct_absorption_at_1_per_μm_eV": 3.24, "onset_above_band_gap_eV": 0.04, "onset_of_direct_absorption_at_10_per_μm_eV": 3.99, "direct_absorption_at_589_nm_per_μm": 0, "efficiency_of_an_ideal_solar_cell_0.5_μm_thick_by_direct_absorption_percent": 2.5}, "ground_state": {"method": "r²SCAN+U", "program": "dft", "energy_above_hull_meV_per_atom": 18, "magnetic_order": "antiferromagnetic"}, "notes_on_the_results": {"notes": ["Every transition is moved up by 1.49 eV, which makes the least direct gap 3.21 eV, as in HSE06. That is also its band gap, to within 0.02 eV.", "The transition across r²SCAN+U's least direct gap, at the zone-boundary point k = (1, 0, −0.5), is forbidden or nearly so: its Kane energy 2|p|²/m is under 0.01 eV. No transition at that point up to 3.0 eV higher has a mean Kane energy of 1 eV.", "The polarisations' onsets lie close together: their spread, from where one reaches 1 per μm to where all do, is 0.06 eV.", "Up to 10 eV, the mean ε₂, smoothed by 0.1 eV, has peaks of 1.5 at 4.1 eV, 5.7 at 7.7 eV and 5.7 at 8.3 eV.", "Sunlight (AM1.5G) offers 1.1 mA/cm² above the band gap of 3.20 eV, of which a film 500 nm thick on a mirror, with no reflection at its front, absorbs 0.9. With only the radiative loss of a perfect absorber with that gap, a film's efficiency would be 2.5%."]}, "run_times": {"this_property": ["HSE06 single point with band energies (16 atoms, 48 k-points, bands at 3 k-points, spin-polarised): 38 s on 16 vCPUs (Intel Xeon).", "r²SCAN+U single point with independent-particle optics (16 atoms, 300 k-points, 150-point k-mesh for the optics, 116 bands, k·p interpolation between the k-points, spin-polarised): 79 s on 16 vCPUs (Intel Xeon).", "r²SCAN+U single point with independent-particle optics (16 atoms, 300 k-points, 1 k-point for the optics, 41 empty bands, spin-polarised): 96 s on 16 vCPUs (Intel Xeon).", "Together these used 57 vCPU-minutes."]}}